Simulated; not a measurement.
{"formula": "KFe2Cl6", "space_group": "P-1", "property": "effective masses", "method": {"name": "r²SCAN+U+rVV10 without spin–orbit coupling or phonons, as the bare bands' conductivity masses, averaged over each edge's carriers at 300 K", "program": "The DFT code and BoltzTraP2 26.3.1"}, "notes": ["A carrier's mass is the harmonic mean over directions.", "The distance to the next band is the least at one k-point, among the states within 0.1 eV of the edge.", "The moments are held in their order, which a real crystal may have lost at 300 K. Another order, even of nearly the same energy, can halve or double a heavy mass.", "Values are capped at 50 mₑ. A heavier mass is only rough, and the interpolation's noise can make it far too light.", "These masses can depend strongly on the U, and with the same U two codes differed by a quarter in one of our tests. Real carriers in such a crystal may hop as small polarons, which are left out.", "The remaining notes are on the crystal's structure and ground state.", "In our tests on five chlorides and bromides, the gap in r²SCAN with a U was up to 1.5 eV too narrow.", "r²SCAN+U+rVV10 can choose the wrong magnetic order, or give one to a crystal that really has none.", "With a U, an order of the d orbitals can distort a crystal far more than it really does."], "caution": "Some of these results are doubtful; see the notes after them.", "structure": {"cell": {"a": 5.745, "b": 8.898, "c": 9.522, "alpha": 81.73, "beta": 88.27, "gamma": 76.02}, "sites": [["K", "2i", 0.2468, 0.0736, 0.2807], ["Fe", "2i", 0.0333, 0.3328, 0.6336], ["Fe", "2i", 0.4942, 0.6629, 0.095], ["Cl", "2i", 0.0209, 0.6032, 0.6252], ["Cl", "2i", 0.1243, 0.3171, 0.8975], ["Cl", "2i", 0.2067, 0.0704, 0.6247], ["Cl", "2i", 0.2816, 0.8986, 0.0092], ["Cl", "2i", 0.388, 0.6842, 0.3347], ["Cl", "2i", 0.4795, 0.3989, 0.1472]], "relaxed_in": "r²SCAN+U+rVV10 (U = 2.5 eV on Fe)", "starting_structure": "a calculated one from the Alexandria database"}, "values": {"electron_mass_mₑ": "over 50", "electron_masses_by_direction_mₑ": {"at 2° from b": "over 50", "at 9° from the normal to the bc plane": "over 50", "at 9° from the normal to the ab plane": "over 50"}, "electron_density_of_states_mass_mₑ": 25, "effective_density_of_conduction_states_at_300_K_per_cm3": 3e+21, "distance_to_the_next_conduction_band_of_its_spin_eV": 0.0, "hole_mass_mₑ": "over 50", "hole_masses_by_direction_mₑ": {"at 8° from [10−1]": 44, "at 22° from a": "over 50", "at 2° from the normal to the ac plane": "over 50"}, "hole_density_of_states_mass_mₑ": 14, "effective_density_of_valence_states_at_300_K_per_cm3": 1.3e+21, "distance_to_the_next_valence_band_of_its_spin_eV": 0.1}, "ground_state": {"method": "r²SCAN+U+rVV10", "program": "dft", "energy_above_hull_meV_per_atom": 61, "magnetic_order": "antiferromagnetic"}, "notes_on_the_results": {"notes": ["Electrons: 67 mₑ at 2° from b, 530 at 9° from the normal to the bc plane and 1100 at 9° from the normal to the ab plane, with a harmonic mean of 170. Their density-of-states mass, with all bands and valleys, is 24.5 mₑ. At the edge's own wavevector, the next band of its spin lies 0.01 eV higher. Among the states within 0.1 eV of the edge, that vertical distance falls to zero.", "Holes: 43.6 mₑ at 8° from [10−1], 230 at 22° from a and 4100 at 2° from the normal to the ac plane, with a harmonic mean of 110. Their density-of-states mass, with all bands and valleys, is 14.2 mₑ. At the edge's own wavevector, the next band of its spin lies 0.12 eV lower. Among the states within 0.1 eV of the edge, that vertical distance falls to about 0.10 eV.", "The magnetic cell is twice as large as the crystal's primitive cell. That folds the bands, so the next band can be the same one, brought from another wavevector.", "A check of the slopes at some points suggests that the interpolation makes the electrons about 8% too heavy.", "The remaining notes are on the crystal's structure and ground state.", "The crystal's relaxation began in space group C2/c with 18 atoms in the primitive cell, and didn't keep that symmetry.", "Against the structure on which the magnetic orders were first compared, the lowest one's relaxation strains the crystal by up to 8.9% and shifts atoms by up to 1.27 Å."], "on_the_method": {"known_error": "We have no test on magnets or on bands as narrow as its electrons' and holes', whose masses depend strongly on the functional and the U, and whose real carriers often hop as small polarons."}}, "run_times": {"this_property": ["r²SCAN+U+rVV10 single point with band energies, 7 runs (36 atoms, 80 k-points, spin-polarised): from 48 s (bands at 1 k-point) to 4.4 min (bands at 160 k-points) on 16 vCPUs (AMD EPYC), summing to 21 min.", "BoltzTraP2, band interpolation and Boltzmann transport (36 atoms, 24 bands, 36 irreducible k-points): 5 s on 4 vCPUs (Intel Xeon).", "Together these used 5.6 vCPU-hours."]}}